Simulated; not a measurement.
{"formula": "InF3", "space_group": "R-3c", "property": "relaxed structure and ground state", "method": {"name": "LAK", "program": "VASP 6.6.1", "in_general": "The crystal is relaxed with density functional theory in VASP, a plane-wave PAW code, using LAK, a meta-GGA functional, with spin. DFT starts from a learned potential's guess (PET-MAD or PET-OMat) where that lies near the starting structure, and from the starting structure too where the guess goes far. A few collinear magnetic orders are tried wherever a moment survives, and the relaxation keeps the starting symmetry unless such an order lowers it. All this is at 0 K, for perfectly ordered crystals, without zero-point energy, spin–orbit coupling, a Hubbard U or long-range dispersion forces. VASP gives the energies, forces and stresses, and our own optimiser moves the atoms and the cell, with the stress corrected for the finite cutoff."}, "values": {"volume_Å3_per_atom": 14.43, "density_g_per_cm3": 4.94, "formation_energy_eV_per_atom": -2.988, "band_gap_eV": 5.1, "least_direct_gap_eV": 5.13, "magnetic_order": "none"}, "structure": {"cell": {"a": 5.208, "c": 14.746}, "sites": [["In", "6b", 0, 0, 0], ["F", "18e", 0.3515, 0, 0.25]], "relaxed_in": "LAK", "starting_structure": "a measured one from the Crystallography Open Database", "before_relaxation": {"space_group": "R-3c", "cell": {"a": 5.41, "c": 14.377}, "sites": [["In", "6b", 0, 0, 0], ["F", "18e", 0.3916, 0, 0.25]]}}, "measured": ["Measured at an unlisted temperature: a = 5.410 Å and c = 14.377 Å (Hoppe and Kissel, Journal of Fluorine Chemistry 24, 327, 1984; COD 1535574). The relaxed volume is 5.0% smaller. In the measured cell, the relaxed fractional coordinates put every atom within 0.22 Å of its measured place."], "notes_on_the_results": {"notes": ["Relaxed InF₃: space group R-3c, 8 atoms in the primitive cell, 14.43 Å³ per atom, 4.94 g/cm³", "Neighbours: In has 6 F at 2.09 Å [InF₆ octahedron]. F has 2 In at 2.09 Å (137° apart). The shortest In–In distance is 3.88 Å.", "DFT ends in this structure both from the starting structure and from a learned potential's guess.", "Formation energy: −2.988 eV per atom, from tetragonal In (space group I4/mmm) and F₂ molecules.", "Magnetism: no moments survive from a start with parallel spins.", "Band gap (LAK): 5.10 eV, indirect, from the zone-boundary point k = (0, 0.5, 1) to Γ. The least direct gap is 5.13 eV, at Γ. Here k is in the reciprocal axes of the conventional cell."]}, "run_times": {"this_calculation": ["VASP, LAK single point, 3 runs (8 atoms): from 99 s (196 k-points) to 1.7 min (50 k-points, spin-polarised, light settings) on 4 vCPUs (Intel Xeon), summing to 5.1 min.", "The learned potential PET-OMat, finite-difference Hessian to precondition DFT's relaxation, 2 runs (8 atoms): 11 to 12 s each on 4 vCPUs (AMD EPYC).", "VASP, LAK relaxation, 2 runs (8 atoms): 2.1 min (50 k-points, 3 steps) and 4.1 min (3×3×3 k-mesh, 6 steps) on 4 vCPUs (Intel Xeon).", "VASP, LAK single point with band energies (8 atoms, 108 k-points, bands at 74 k-points): 4.6 min on 4 vCPUs (Intel Xeon).", "Together these used 65 vCPU-minutes."]}}